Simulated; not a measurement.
{"formula": "AgZnAl2", "space_group": "R-3m", "property": "electric field gradients and quadrupole couplings", "method": {"name": "r²SCAN", "program": "dft", "known_error": "In our tests on 74 crystals, 83 quadrupole couplings of various elements lay typically 10% from the measured ones, and within 25% four times in five, though small ones can be far off."}, "notes": ["The gradients are for atoms at rest. Vzz is the tensor's principal value of largest size. A coupling is the size of eQVzz/h, for the isotope's tabulated quadrupole moment Q (Stone, IAEA, INDC(NDS)-0833, 2021)."], "caution": "Some of these results are doubtful; see the notes after them.", "values": {"sites": {"Ag": {"Vzz_1e21_V_per_m2": -2.63, "asymmetry": 0.0}, "Zn": {"Vzz_1e21_V_per_m2": -4.9, "asymmetry": 0.0, "isotope": "67Zn", "quadrupole_coupling_size_MHz": 14.5, "highest_NQR_line_MHz": 4.34}, "Al": {"Vzz_1e21_V_per_m2": -1.16, "asymmetry": 0.0, "Vzz_axis": "along c", "isotope": "27Al", "quadrupole_coupling_size_MHz": 4.13, "highest_NQR_line_MHz": 1.24}}}, "structure": {"cell": {"a": 2.933, "c": 25.709}, "sites": [["Ag", "3a", 0, 0, 0], ["Zn", "3b", 0, 0, 0.5], ["Al", "6c", 0, 0, 0.2482]], "relaxed_in": "r²SCAN", "starting_structure": "a calculated one from the Alexandria database"}, "ground_state": {"method": "r²SCAN", "program": "dft", "energy_above_hull_meV_per_atom": 28, "magnetic_order": "none"}, "notes_on_the_results": {"notes": ["By Löwdin's projections, Al's p orbital along the axis of Vzz holds 1.06 electrons, and the two across it 0.76 each on average. These counts move charge from anions to cations, so they compare only between sites with like neighbours, and to about 0.03 electron. In our tests such counts followed large changes of a gradient, but not always those of about 10%.", "At Ag and Zn, a coarser mesh of k-points may change the gradient by up to a quarter, or by 0.04 × 10²¹ V/m² where it is small."]}, "run_times": {"this_property": ["r²SCAN single point with electric field gradients (4 atoms, 21,296 k-points): 16 s on 16 vCPUs (AMD EPYC).", "r²SCAN single point with electric field gradients (4 atoms, 6,272 k-points): 17 s on 4 vCPUs (AMD EPYC).", "r²SCAN single point (4 atoms, 3,456 k-points): 12 s on 4 vCPUs (AMD EPYC).", "Together these used 6.2 vCPU-minutes."]}}